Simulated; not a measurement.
{"formula": "RbTi2Cl8", "space_group": "P-1", "property": "Bader charges", "method": {"name": "r²SCAN+U+rVV10 (U = 1.4 eV on Ti), with Bader's analysis of the density", "program": "our DFT code", "known_error": "In our tests on over 100 crystals, our DFT code's and VASP's mean charges of an element differed by 0.01 e in the median, and by about 0.3 e at most, in perchlorates, where our DFT code's match a calculation with all the electrons."}, "notes": ["A Bader charge is not an oxidation state: in a salt it's usually smaller, and in an alloy it also counts how the atoms share the space.", "Our own script averages the atoms' charges, and gives any maximum of the density on a bond between two like atoms of a non-metal or metalloid to those atoms.", "Electrons between the atoms, as in an electride, count as an atom's unless the density has a maximum there.", "The remaining notes are on the crystal's structure and ground state.", "r²SCAN+U+rVV10 can choose the wrong magnetic order, or give one to a crystal that really has none.", "A U can give moments to a compound with one d electron that really has none, as it does the metal SrVO₃, and VO₂, whose ions really pair.", "With a U, an order of the d orbitals can distort a crystal far more than it really does."], "caution": "The crystal's structure or ground state is in some doubt; see the notes after the results.", "structure": {"cell": {"a": 6.37, "b": 6.408, "c": 8.863, "alpha": 90.15, "beta": 90.91, "gamma": 119.12}, "sites": [["Rb", "1a", 0, 0, 0], ["Ti", "2i", 0.3361, 0.6698, 0.2602], ["Cl", "2i", 0.0045, 0.6767, 0.3254], ["Cl", "2i", 0.317, 0.3261, 0.3245], ["Cl", "2i", 0.3266, 0.0044, 0.6734], ["Cl", "2i", 0.3355, 0.6713, 0.0062]], "relaxed_in": "r²SCAN+U+rVV10 (U = 1.4 eV on Ti)", "starting_structure": "a calculated one from the Alexandria database"}, "values": {"mean_charges_e": {"Rb": 0.89, "Ti": 1.98, "Cl": -0.61}, "mean_basin_volumes_Å3": {"Rb": 29.1, "Ti": 10.3, "Cl": 33.3}}, "ground_state": {"method": "r²SCAN+U+rVV10", "program": "our DFT code", "energy_above_hull_meV_per_atom": 127, "magnetic_order": "ferromagnetic", "kind_of_order_is_decided_in_this_method": false}, "notes_on_the_results": {"notes": ["The remaining notes are on the crystal's structure and ground state.", "The crystal's relaxation moved far from the starting structure.", "The crystal's relaxation began in space group P-3m1 with 11 atoms in the primitive cell, and didn't keep that symmetry.", "The magnetic order is undecided, since the lowest states are too close to rank with confidence.", "The ground state's Fermi level lies less than 0.1 eV above a gap of about 2.9 eV, with 1 electron between them for every 11 atoms, and about 0.1 eV below a gap of about 0.8 eV, with 1 hole between them for every 11 atoms.", "The crystal comes out as a metal with its U, which suits insulators: a U favours moments, and an order of charges or orbitals that would open a gap can be missed."]}, "run_times": {"this_property": ["Our DFT code, r²SCAN+U+rVV10 single point with Bader charges (11 atoms, 384 k-points, spin-polarised): 2.9 min on 16 vCPUs (Intel Xeon)."]}}